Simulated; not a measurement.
{"formula": "Al2O3", "space_group": "C2/m", "property": "point defect", "of": {"defect": "O vacancy", "site": ["O", "4i", 0.1606, 0, 0.6089]}, "method": {"name": "HSE06 supercell at one k-point, with the atoms relaxed from where r²SCAN left them after a search in PBEsol, and corrected for its size, with r²SCAN's changes of energy in a larger supercell of 190 atoms", "program": "VASP 6.6.1, with our DFT code for the band gap and the permittivities, and pydefect 0.10.1 for the correction", "known_error": "Seven anion vacancies' levels were 0.5 eV from measured ones on average; those tests had no larger supercell and no relaxation in the hybrid."}, "notes": ["Only the nearest neighbours are listed, so longer bonds may be left out. An element's sites are numbered in the order in which the structure lists them.", "The remaining notes are on the crystal's structure and ground state.", "A real form can lie above another if it is made at high pressure or temperature. DFT can also misrank two forms, as r²SCAN puts rutile above anatase, and hcp Co above bcc.", "The gap in r²SCAN is typically 20 to 30% too narrow, by our tests."], "caution": "Some of these results are doubtful; see the notes after them.", "structure": {"cell": {"a": 11.809, "b": 2.91, "c": 5.62, "beta": 104.05}, "sites": [["Al", "4i", 0.0904, 0, 0.2957], ["Al", "4i", 0.342, 0, 0.1828], ["O", "4i", 0.1606, 0, 0.6089], ["O", "4i", 0.1735, 0, 0.067], ["O", "4i", 0.4952, 0, 0.7573]], "relaxed_in": "r²SCAN", "starting_structure": "a measured one from the Crystallography Open Database"}, "values": {"host_band_gap_eV": 6.58, "stable_charges": [2, 0], "further_charges_may_be_stable": true, "transition_levels": [{"charges": "+2/0", "above_valence_band_eV": 3.47, "below_conduction_band_eV": 3.11}]}, "ground_state": {"method": "r²SCAN", "program": "our DFT code", "energy_above_hull_meV_per_atom": 21, "magnetic_order": "none"}, "notes_on_the_results": {"notes": ["Charges from +2 to 0 were calculated, in a supercell of 100 atoms whose images lie 10.2 Å apart. There, at one mean-value k-point, away from Γ, VASP relaxed 30 defect structures with PBEsol, and then, with r²SCAN, the best at each charge that the defect held. A relaxation stops, often at its first step in the second functional, once it is predicted to gain under 4 meV more in the first or 8 meV in the second, and that gain is counted. One that runs out of steps may have up to 50 meV left. The size correction (after Kumagai and Oba) uses a static permittivity of 8.0 to 8.5 by axis. Each of three sites of O had its own search through the charges. The numbers here are for the site O1, on which the defect costs least in r²SCAN, to within 0.1 eV, in mid-gap.", "VASP then relaxed the perfect cell and three of the defect's structures in HSE06, on the same lattice. The perfect cell's atoms hardly moved. The valence-band top is the perfect cell's highest level, moved by r²SCAN's step from its k-point to the true top. The gap of 6.58 eV is HSE06's by our DFT code on r²SCAN's structure, plus the 0.02 eV by which relaxing widened it at the cell's k-point.", "With r²SCAN, VASP also relaxed the states that are stable or nearly so in a larger supercell, of 190 atoms whose images lie 12.9 Å apart, and corrected them likewise. That changed their energies by +0.04 eV at +2, −0.01 eV at +1 and +0.01 eV at 0. HSE06 wasn't run in that cell, and its energies at those charges are given the same changes.", "As the Fermi level rises through the gap, the defect's charge goes from +2 to 0. (+2/0) lies 3.47 eV above the valence-band top and 3.11 eV below the conduction-band bottom. It takes more than one electron at once (negative U), and there the charge +1 lies 0.15 eV higher. No negative state was found to be stable in the gap.", "Counting from the valence-band top, the study from r²SCAN's energies, in HSE06's gap of 6.56 eV on r²SCAN's structure, has (+2/0) at 3.48 eV.", "At a charge of +2, one Al atom nearby moves 1.2 Å away from the site, and then has 3 O at 1.75 Å. At a charge of 0, its 3 nearest Al (at first 1.75 to 1.87 Å away) move about 0.05 Å inwards.", "The defect's own relaxation in HSE06 gained 0.01 eV at +2, 0.01 eV at +1 and 0.01 eV at 0.", "The following capture's numbers are only for information, and aren't settled, since one of its two states isn't counted as stable. At a charge of 0 the defect can capture a hole from the valence-band top, which frees 3.32 eV. The atoms then move, by 2.1 amu^½ Å in mass-weighted distance, and give 1.59 eV to phonons, so the emission peaks at 1.73 eV. Of that relaxation, 0.46 eV is the correction for the cell's size, mostly for the ions' polarisation beyond it. The motion and its forces are only those within the cell. By the forces that set off that motion, the phonons' mean energy is 70 meV, and so the Huang–Rhys factor is 23. That makes the band 0.78 eV wide at half its height in the cold, and 0.84 eV at 300 K. The two states' parabolas cross 0.47 eV up, which is the classical barrier to capture without light. Any error in HSE06's gap passes into these energies. This capture is at the level (+1/0), 3.32 eV above the valence-band top and 3.26 eV below the conduction-band bottom. That isn't among the levels above, since the state at a charge of +1 misses being stable by 0.15 eV where it comes nearest. In that state, with one unpaired electron and 32% of the atoms' spin on one Al, its 3 nearest Al (at first 1.75 to 1.87 Å away) move about 0.15 Å outwards.", "No run was made at a negative charge, since the search stops where PBEsol shows no level of the defect's own for more electrons, so such a state isn't ruled out.", "The levels on the other sites are only for information, and are from r²SCAN's energies in the first supercell, counted from HSE06's valence-band top. On O2 it costs 0.16 eV more in mid-gap, and has (+2/0) at 3.53 eV. On O3 it costs 0.11 eV more in mid-gap, and has (+2/0) at 2.92 eV; (0/−1) at 6.55 eV. Another site is within 0.1 eV of the cheapest somewhere in the gap, and its donor level may differ from the reported site's by over 0.25 eV, so the real crystal may have both sites' levels.", "HSE06 often makes so wide a gap too narrow, by a few tenths of an eV or, in the widest, by over 2 eV, so levels may lie further from one edge or both than is given, and one just inside the true gap may be missed.", "The remaining notes are on the crystal's structure and ground state.", "The crystal lies 21 meV per atom above another structure of this formula, a measured one (COD 2300448) in space group R-3c."]}, "run_times": {"this_property": ["Our DFT code, r²SCAN single point (10 atoms, 96 k-points): 4 s on 4 vCPUs (AMD EPYC 9R45).", "Our DFT code, HSE06 single point with band energies (10 atoms, 80 k-points, bands at 3 k-points): 26 s on 16 vCPUs (AMD EPYC).", "Our DFT code, r²SCAN single point with band energies (10 atoms, 200 k-points, bands at 4 k-points): 7 s on 4 vCPUs (AMD EPYC).", "Our DFT code, r²SCAN DFPT Γ-point phonons, permittivity and Born charges with their ground state (10 atoms, 96 k-points, further k-points of its own for the field's response): 26 s on 4 vCPUs (Intel Xeon 6975P-C).", "pydefect, finite-size charge corrections, 32 runs: 2 to 3 s each on 4 vCPUs (AMD EPYC), summing to 73 s.", "Its runs, timed or not, include those on the perfect crystal, and the semilocal search for the defect's structures."]}}